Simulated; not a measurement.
{"fragment": "COH", "formula": "CHO", "face": "Ir(211)", "about": "Part of a network of reactions for the thermal atomic layer deposition of Ir on itself. The slab was cut from the crystal at rev-vdW-DF2's lattice (a = 3.859 Å), and is 8.5 Å thick, with its lowest 50% of atoms held. It has (111) terraces three atoms wide, between (100) steps. In rev-vdW-DF2's tests of this slab with Cl, CO and an adatom, a finer k-mesh than the energies' moved an energy of adsorption by up to 0.008 eV (0.4%), a wider cell (where the site was the same) by 0.009 eV (0.5%), and more held layers by 0.02 eV (1.2%), where the percentages are of those energies' mean size.", "method": "Plane-wave PAW DFT. rev-vdW-DF2 made the structures and vibrations, from starts that learned potentials proposed, and r²SCAN+rVV10, optB88-vdW and RPBE are single points on those structures. optB88-vdW is close kin to rev-vdW-DF2, so their agreement shows little, and RPBE has no dispersion, so it binds large fragments too weakly. A star marks what is adsorbed. Each fragment is alone in its cell on a clean face, where a film that grows is crowded and rough. Energies are electronic, with no zero-point energy unless they say so. The slab is Ir72, with its lowest 36 atoms held, in a cell of 1.09 nm² by 25 Å, with a dipole correction. Its k-mesh is 2×2 shifted for structures and 3×3 shifted for energies, which are extrapolated from a Gaussian smearing of 0.2 eV. Each energy had a search for lower electronic states. rev-vdW-DF2's also tested for a magnet, and the other methods have spin only where it found one. Free molecules and solids were relaxed in rev-vdW-DF2 too, in cells and meshes of their own, and each method has one cutoff for them and the slab. Atoms count as bonded within 1.22 times the sum of their covalent radii plus 0.1 Å, and hollows of different stacking aren't told apart. Wavenumbers are with the slab held still, so by the reduced mass the stretch of a bond to one of its atoms is too low, by up to about half where that atom is much the lighter.", "search": "The learned potential PET-MAD relaxed 40 starts, which were made by docking it at random sites. It then tried 16 changes to the lowest. Another learned potential relaxed 96 more starts. DFT relaxed 5 of the proposed structures.", "known_errors": ["Against 9 binding energies of H, O and small molecules on Ru, Rh and Ir, derived from measurements, the mean absolute error was 0.33 eV (29% of the mean size) in rev-vdW-DF2, 0.49 (43%) in r²SCAN+rVV10, 0.33 (29%) in optB88-vdW and 0.29 (25%) in RPBE. In rev-vdW-DF2, all of them were too strong. RPBE's error is mostly that of NH₃ and two alkanes, which it binds too weakly or not at all. In rev-vdW-DF2, 7 differences between them of over 0.2 eV (0.61 on average) were 25% off, and 100% had the right sign. So rev-vdW-DF2 missed our pass mark (0.2 eV and 25%, with differences under 50% off and 85% right in sign). Trends between faces are barely tested. No measured case had a halogen, a precursor or a large ligand, or was on Mo or a compound.", "A random 75 early fragments were searched again, about three times as hard and from another seed. In rev-vdW-DF2 that found a state over 0.1 eV lower (3% of a mean formation energy) in 6 of them, by at most 0.8 eV. The larger ones among them had had about 50 to 65 starts on PET-MAD, where later ones have 112."], "formation_energy_eV": {"reaction": "CH4(g) + H2O(g) → COH* + 2.5 H2(g)", "rev-vdW-DF2": 0.67, "r²SCAN+rVV10": 0.7, "optB88-vdW": 0.7, "RPBE": 1.19, "range": "0.52 eV, 64% of their mean size (0.03 eV without RPBE)", "signs": "agree"}, "in_rev-vdW-DF2": {"bonded": "C to 2 Ir", "bonds_to_the_slab_Å": {"C1–Ir(s)": [1.95, 1.95]}, "own_bonds_Å": {"C1–O2": 1.31, "O2–H3": 0.98}, "bader_charge_e": -0.13, "bader_charges_e": {"C1": 0.37, "O2": -1.08, "H3": 0.59}, "work_function_eV": {"clean": 5.53, "with_it": 5.15}, "d_band_centre_of_the_bonded_atoms_when_clean_eV": -1.9, "largest_move_of_a_slab_atom_Å": 0.09, "wavenumbers_cm-1": "33 188 364 437 470 517 1160 1340 3519", "poses_and_their_eV_above_it_on_the_structures_mesh": [["C to 2 Ir", 0.0], ["C to 3 Ir", 0.13]], "structure_Å": "C1 0.00 0.00 1.32; O2 0.39 0.53 2.46; H3 1.23 0.12 2.75; Ir(s) 0.67 -1.35 0.08; Ir(s) -1.45 0.38 0.08"}, "run_times": ["a search for a fragment's poses with the learned potential PET-MAD (75 atoms): 287 s on 16 vCPUs (Intel Xeon).", "relaxations with a learned potential, and not DFT (75 atoms): 16 s on one shared H100.", "rev-vdW-DF2 relaxation of a slab, 6 runs (72 to 75 atoms): 37 to 594 s each on 16 vCPUs (AMD EPYC, Intel Xeon).", "rev-vdW-DF2 single point on a slab, with a search for lower electronic states, 3 runs (72 to 75 atoms): 23 to 539 s each on 16 vCPUs (AMD EPYC, Intel Xeon).", "r²SCAN+rVV10 single point on a slab, with a search for lower electronic states, 2 runs (72 to 75 atoms): 120 to 177 s each on 16 vCPUs (AMD EPYC).", "optB88-vdW single point on a slab, with a search for lower electronic states, 2 runs (72 to 75 atoms): 48 to 189 s each on 16 vCPUs (AMD EPYC, Intel Xeon).", "RPBE single point on a slab, with a search for lower electronic states, 2 runs (72 to 75 atoms): 37 to 129 s each on 16 vCPUs (AMD EPYC, Intel Xeon).", "rev-vdW-DF2 force constants of an adsorbate by finite differences in the DFT code (75 atoms): 381 s on 16 vCPUs (AMD EPYC)."]}